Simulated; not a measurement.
{"series": "Permittivity and gap: perovskite AZrO₃ with 1 La for A and 1 N for O in 8 formula units, in the lowest arrangement found, stress-free", "what_changes": "A", "about": "These values are gathered from the members' own records, and the series may have further members that aren't given here. A pair of members is compared in the methods that have both. The methods disagree on it if two put it in opposite orders, each by more than any stated margin, and it's otherwise too close to tell if one is within that margin. Signs are counted likewise. A percentage is null where the mean size is within the margin. Agreement between methods doesn't show that they're right.", "quantities": [{"quantity": "1000 over the mean static permittivity", "methods_and_checks": ["DFT in VASP at 0 K, in small ordered cells, from structures that the learned potential PET-MAD proposed. Each functional has its own relaxations. A ferroelectric cell's permittivity is that of one frozen domain. So a dopant or strain that makes it more polar can lower it here, and yet raise it at room temperature, by bringing the Curie point nearer. No such permittivity has a check against measurements. Of the checks against measurements that bear on such cells, r²SCAN+rVV10 passed 2 and missed 1, as the members' records say. It missed the check of changes with doping and alloying. A doped cell is one arrangement in one shape of cell, either of which can decide the sign of a change."], "members": [{"member": "Ba", "note": "By formal charges, its ions' shifts give a polarisation in µC/cm² of 5 in r²SCAN+rVV10, 6.1 in PBEsol and 5.7 in the LDA. Its own record lists a doubt.", "r²SCAN+rVV10": 16.8, "PBEsol": 17.6, "LDA": 16.5}, {"member": "Sr", "note": "By formal charges, its ions' shifts give a polarisation in µC/cm² of 1.5 in r²SCAN+rVV10, 1.6 in PBEsol and 1.6 in the LDA. Its own record lists a doubt.", "r²SCAN+rVV10": 27.6, "PBEsol": 25.3, "LDA": 28.4}], "agreement": {"margin": 0.4, "all methods": {"on_each_member's_sign": {"agree": 2, "disagree": 0}, "on_each_pair's_order": {"agree": 1, "disagree": 0}}, "PBEsol against r²SCAN+rVV10": {"on_each_member's_sign": {"agree": 2, "disagree": 0}, "on_each_pair's_order": {"agree": 1, "disagree": 0}, "mean_difference": -0.75, "mean_absolute_difference_as_percent_of_the_mean_size": 7.0, "mean_absolute_difference_in_changes_between_members_as_percent_of_their_mean_size": 28.7}, "LDA against r²SCAN+rVV10": {"on_each_member's_sign": {"agree": 2, "disagree": 0}, "on_each_pair's_order": {"agree": 1, "disagree": 0}, "mean_difference": 0.25, "mean_absolute_difference_as_percent_of_the_mean_size": 2.5, "mean_absolute_difference_in_changes_between_members_as_percent_of_their_mean_size": 10.2}}}, {"quantity": "the permittivity between fields of ±1 MV/cm along the most polarisable axis", "methods_and_checks": ["DFT in VASP at 0 K, in small ordered cells, from structures that the learned potential PET-MAD proposed. Each functional has its own relaxations. For such cells it has no check against measurements. A doped cell is one arrangement in one shape of cell, either of which can decide the sign of a change."], "members": [{"member": "Ba", "note": "The field switches it in PBEsol. Its own record lists a doubt.", "r²SCAN+rVV10": 58.6, "PBEsol": 71.4, "LDA": 60.8}, {"member": "Sr", "note": "Its own record lists a doubt.", "r²SCAN+rVV10": 38.4, "PBEsol": 42.1, "LDA": 38.4}], "agreement": {"margin": 1.8, "all methods": {"on_each_member's_sign": {"agree": 2, "disagree": 0}, "on_each_pair's_order": {"agree": 1, "disagree": 0}}, "PBEsol against r²SCAN+rVV10": {"on_each_member's_sign": {"agree": 2, "disagree": 0}, "on_each_pair's_order": {"agree": 1, "disagree": 0}, "mean_difference": 8.25, "mean_absolute_difference_as_percent_of_the_mean_size": 17.0, "mean_absolute_difference_in_changes_between_members_as_percent_of_their_mean_size": 45.0}, "LDA against r²SCAN+rVV10": {"on_each_member's_sign": {"agree": 2, "disagree": 0}, "on_each_pair's_order": {"agree": 1, "disagree": 0}, "mean_difference": 1.1, "mean_absolute_difference_as_percent_of_the_mean_size": 2.3, "mean_absolute_difference_in_changes_between_members_as_percent_of_their_mean_size": 10.9}}}, {"quantity": "the gap, in eV", "methods_and_checks": ["DFT in VASP at 0 K, in small ordered cells, from structures that the learned potential PET-MAD proposed. Each functional has its own relaxations, but for the hybrids and any G₀W₀, which are on the r²SCAN+rVV10 structures. Of the checks against measurements that bear on such cells, HSE06 passed 1 and missed none, as the members' records say. A doped cell is one arrangement in one shape of cell, either of which can decide the sign of a change."], "members": [{"member": "Ba", "note": "Its own record lists a doubt.", "r²SCAN+rVV10": 2.94, "PBEsol": 2.46, "LDA": 2.39, "HSE06": 3.86, "dielectric-dependent hybrid": 4.14}, {"member": "Sr", "note": "Its own record lists a doubt.", "r²SCAN+rVV10": 3.16, "PBEsol": 2.68, "LDA": 2.62, "HSE06": 4.17, "dielectric-dependent hybrid": 4.51}], "agreement": {"margin": 0.02, "all methods": {"on_each_member's_sign": {"agree": 2, "disagree": 0}, "on_each_pair's_order": {"agree": 1, "disagree": 0}}, "PBEsol against r²SCAN+rVV10": {"on_each_member's_sign": {"agree": 2, "disagree": 0}, "on_each_pair's_order": {"agree": 1, "disagree": 0}, "mean_difference": -0.48, "mean_absolute_difference_as_percent_of_the_mean_size": 15.7, "mean_absolute_difference_in_changes_between_members_as_percent_of_their_mean_size": 0.0}, "LDA against r²SCAN+rVV10": {"on_each_member's_sign": {"agree": 2, "disagree": 0}, "on_each_pair's_order": {"agree": 1, "disagree": 0}, "mean_difference": -0.545, "mean_absolute_difference_as_percent_of_the_mean_size": 17.9, "mean_absolute_difference_in_changes_between_members_as_percent_of_their_mean_size": 4.5}, "HSE06 against r²SCAN+rVV10": {"on_each_member's_sign": {"agree": 2, "disagree": 0}, "on_each_pair's_order": {"agree": 1, "disagree": 0}, "mean_difference": 0.965, "mean_absolute_difference_as_percent_of_the_mean_size": 31.6, "mean_absolute_difference_in_changes_between_members_as_percent_of_their_mean_size": 40.9}, "dielectric-dependent hybrid against r²SCAN+rVV10": {"on_each_member's_sign": {"agree": 2, "disagree": 0}, "on_each_pair's_order": {"agree": 1, "disagree": 0}, "mean_difference": 1.27, "mean_absolute_difference_as_percent_of_the_mean_size": 41.8, "mean_absolute_difference_in_changes_between_members_as_percent_of_their_mean_size": 68.2}}}]}